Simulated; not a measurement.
{"property": "capture of carriers at a defect's level", "host": "silicon", "formula": "Si", "space_group": "Fd-3m", "defect": "N on a site of Si next to Se on a site of Si", "symbol": "N_Si–Se_Si", "level": "(+1/0)", "series": ["Capture at the levels of N_Si–Se_Si in silicon", "Capture at the (+1/0) level of N_Si in silicon, alone and with a neighbouring defect", "Capture at the (+1/0) level of Se_Si in silicon, alone and with a neighbouring defect"], "method": "Every value is calculated by DFT, and not measured, in our plane-wave PAW DFT code. Each is under its method's name: the screened hybrid HSE06; DD-r²SCAN, which is r²SCAN with a share of 1/ε∞ = 0.089 of unscreened exact exchange; the middle-range hybrid HISS; or plain r²SCAN, whose gap is too narrow. The cell has 216 sites, on r²SCAN's lattice, with a shifted 2×2×2 k-mesh and smooth cutoffs centred on 480 eV (HSE06 and HISS) and 510 eV (DD-r²SCAN and r²SCAN). Each charge's start came from a search of many sites, shapes and spins in r²SCAN and HSE06, on an earlier build. HSE06 relaxed those starts. To find two states that a downhill path joins, one charge's structure is then given the other charge and relaxed. Each method relaxed both states at those spins, and followed each along the line through the minima, with closed shells kept unpolarised. Lower electronic states were searched for at both minima's structures, and not at the other points. The points take a looser SCF tolerance than the default, which moved a test's energy by under 0.2 meV. Where the carrier leaves its orbital on the defect, the difference of the two curves is extended as a straight line. Levels have Kumagai and Oba's correction (Phys. Rev. B 89, 195205), and count from that method's own band edges. Cross-sections follow Alkauskas, Yan and Van de Walle (Phys. Rev. B 90, 075202), on each method's anharmonic curves. All take HSE06's electron–phonon coupling with the bands within 26 meV of the edge, uncorrected for the cell's charge, and a point charge's Sommerfeld factor at HSE06's harmonic mean mass. That analysis is by our own code. There is no spin–orbit coupling, dispersion term, vibrational entropy or narrowing of the gap by vibrations.", "lab_check": {"result": "This kind missed most of the marks that were set before it was compared with measurements. Only its levels passed. The figures are HSE06's, mostly for Si, Ge and GaN, and no gate oxide or silicon nitride was checked.", "levels": "Passed in HSE06 and DD-r²SCAN, and missed in the other two. 55 of 57 were found, and missed by 0.13 eV on average (10% of the gap), and by up to 0.67. DD-r²SCAN's missed by 0.13, HISS's by 0.18 and r²SCAN's by 0.28. Differences within a host missed by 0.14 eV, which is 90% of their mean size, though those over 0.2 eV had the right sign in 93% of pairs. The only three in oxides (Ga₂O₃ and ZnO) were all about 0.4 eV too shallow (34 to 71% of their depth). HSE06's gaps of GaN and AlN are 8% too narrow, and the other hybrids' 5 to 16% too wide. Oxides' gaps may be further off.", "relaxation_energies": "Missed. 20 were too large by 0.17 eV on average (53% of the measured mean), as an offset and not a factor, and the other hybrids' were larger still. In GaN about 0.07 eV of that comes from how the measured ones are defined. Changes within a host were good to 28%, and those over 0.1 eV had the right sign in 96% of pairs. Ten phonon energies were 37% too low, largely as they leave out the ions beyond the cell.", "light": "Missed. All 16 energies were too low, by 0.45 eV on average (17%; DD-r²SCAN's missed by 12% and HISS's by 11%) and by up to 1.3 in ZnO, though changes over 0.2 eV within a host all had the right sign. Ten widths in GaN were within 11% on average, but their order was unreliable.", "cross_sections": "Missed badly. 30 of 44 got a value. The 16 that release under three times their relaxation energy were off by a median factor of 10, and by up to 10⁵. The other 14 were off by a median factor of about 6,000, and by up to 10¹⁰ or more, nearly all too low, as were all 7 at attractive centres.", "barriers": "Missed. The cross-sections' own had a value for only 11, which missed by 0.02 eV on average, or as much as their size. Of the 16 classical barriers on the curves, 8 were under 0.1 eV, and the rest were 0.12 to 2.3 eV. So a high barrier or a small cross-section here doesn't show that the real capture is slow."}, "known_error": "A random sample, of 69 levels of 25 defects, was repeated in HSE06 in a cell about twice as large, at one k-point. In gaps over 2 eV the levels moved by 0.3% of the gap on average, the relaxation energies by 1.5% of their mean and the barriers by 5% of theirs. In narrower gaps those were 1.3%, 7% and 27%, the last mostly in a few cases. Cross-sections typically moved under twofold, but at worst by over 10⁵ (in Ge). By the later, fuller set of those repeats, about one in nine distances between the minima, and one in seven Huang–Rhys factors, moved by 10% or more. Searching 26 crossings in all coordinates changed their barriers by about 20% of their mean, and lowered 5 by over 0.1 eV. In a small cell, VASP's HSE06 repeated 172 sums of the two relaxation energies to 0.3% of their mean in the wider gaps, and to 0.5% in the narrower. In one more it ended in another electronic state, and was 55% higher. A barrier that rests on an extended curve is rough. Searching 61 defects again, with three times the random moves, found a lower state at 7 of their 183 stable charges (4%).", "definitions": "Q is the mass-weighted distance along the straight line from the higher charge's minimum (x = 0) to the lower's (x = 1). A charge's relaxation energy is its energy at the other's structure above its own minimum. Its phonon energy is from the cell's curvature along Q about that minimum, and its Huang–Rhys factor counts the phonons in its relaxation. A barrier on the curves is the least classical energy at which the two states meet, with the carrier at its band's edge. Tunnelling or a crossing off the line can make a real activation energy far lower, and a repulsive centre's field adds to it. Marcus's is (released − λ)²/4λ, for the mean relaxation energy λ, where the two are within twofold. A capture is inverted if it releases more than the final charge's relaxation energy. Light's energies are vertical ones, between the level and that band's edge. They're given where they lie in the gap and both charges keep the carrier on the defect, and don't show that it glows. A width is at half height, for a Gaussian. It takes one vibration along the line for all those in the cell, and so is narrower than they would give wherever soft and stiff ones both take part. A cross-section is for direct capture by many phonons alone, into one final structure, and is the coefficient over √(3kT/m), with the density-of-states mass. It leaves out capture through excited or hydrogen-like states, other vibrations, Auger capture and light, so a real one can be far larger. The carrier is taken to be in its band, though many oxides trap holes by themselves. A host's atom between the sites, with an empty site beside it, has sometimes just swung aside by about 1 Å, with its bonds whole. A small v is a vacancy.", "notes_with_values_in_HSE06_unless_they_name_another_method": ["Some of these results are doubtful; see the notes after them."], "band_gap_eV": {"HSE06": 1.14, "DD-r²SCAN": 1.15, "HISS": 1.42, "r²SCAN": 0.77}, "level_above_valence_band_eV": {"HSE06": 1.07, "DD-r²SCAN": 1.0, "HISS": 1.36, "r²SCAN": 0.71}, "distance_between_the_minima_u½Å": {"HSE06": 0.5, "DD-r²SCAN": 0.54, "HISS": 0.48, "r²SCAN": 0.47}, "longest_move_of_an_atom_Å": {"HSE06": 0.03, "DD-r²SCAN": 0.03, "HISS": 0.03, "r²SCAN": 0.02}, "states": [{"charge": 1, "net_spin_μB": 0, "structure_in_HSE06": "One N lies 0.68 Å from a 4-fold site of Si, with 3 Si at 1.83 Å. One Se lies on a 4-fold site of Si, with 3 Si at 2.41 Å. Those two atoms are 3.16 Å apart.", "relaxation_energy_eV": {"HSE06": 0.02, "DD-r²SCAN": 0.02, "HISS": 0.02, "r²SCAN": 0.02}, "phonon_energy_meV": {"HSE06": 25, "DD-r²SCAN": 25, "HISS": 27, "r²SCAN": 25}, "Huang_Rhys_factor": {"HSE06": 0.76, "DD-r²SCAN": 0.89, "HISS": 0.75, "r²SCAN": 0.66}}, {"charge": 0, "net_spin_μB": 1, "structure_in_HSE06": "One N lies 0.67 Å from a 4-fold site of Si, with 3 Si at 1.83 Å. One Se lies on a 4-fold site of Si, with 3 Si at 2.42 Å. Those two atoms are 3.18 Å apart.", "relaxation_energy_eV": {"HSE06": 0.02, "DD-r²SCAN": 0.02, "HISS": 0.02, "r²SCAN": 0.02}, "phonon_energy_meV": {"HSE06": 24, "DD-r²SCAN": 24, "HISS": 25, "r²SCAN": 24}, "Huang_Rhys_factor": {"HSE06": 0.72, "DD-r²SCAN": 0.84, "HISS": 0.7, "r²SCAN": 0.64}}], "electron_capture": {"reaction": "N_Si–Se_Si(+1) + e⁻ → N_Si–Se_Si(0)", "centre": "attractive", "energy_released_eV": {"HSE06": 0.08, "DD-r²SCAN": 0.15, "HISS": 0.07, "r²SCAN": 0.06}, "barrier_rests_on_an_extended_curve_in": "DD-r²SCAN", "barrier_on_the_curves_eV": {"HSE06": 0.07, "DD-r²SCAN": "0.2 to 0.4, by where the extension begins", "HISS": 0.05, "r²SCAN": 0.05}, "Marcus's_barrier_eV": {"HSE06": 0.04, "DD-r²SCAN": 0.18, "HISS": 0.03, "r²SCAN": 0.04}, "emitted_light_eV": {"HSE06": 0.06, "DD-r²SCAN": 0.13}, "its_width_at_0_K_eV": {"DD-r²SCAN": 0.05}, "absorbed_light_that_frees_the_carrier_eV": {"HSE06": 0.09, "DD-r²SCAN": 0.17, "HISS": 0.09, "r²SCAN": 0.08}, "doubts_on_the_cross_section": "In HSE06 the capture releases over three times its relaxation energy, where one vibration gives far too little, and other routes usually take over.", "direct_multiphonon_cross_section_at_300_K_cm²": {"HSE06": 2e-14, "HISS": 1.8e-14, "r²SCAN": 2.2e-14}, "its_range_among_the_hybrids_in_decades": 0.0, "in_HSE06": {"coupling_eV_per_u½Å": 0.031, "coupling_taken_at": "N_Si–Se_Si(+1)", "Sommerfeld_factor_at_300_K": 7.4, "coefficient_at_300_K_cm³_per_s": 4.1e-07, "cross_section_cm²": {"150 K": 2.6e-14, "450 K": 1.8e-14}, "its_activation_energy_near_300_K_eV": -0.01}}, "hole_capture": {"reaction": "N_Si–Se_Si(0) + h⁺ → N_Si–Se_Si(+1)", "centre": "neutral", "energy_released_eV": {"HSE06": 1.07, "DD-r²SCAN": 1.0, "HISS": 1.36, "r²SCAN": 0.71}, "barrier_on_the_curves_eV": {"HSE06": "over 2.5", "DD-r²SCAN": "over 2.5", "HISS": "over 2.5", "r²SCAN": "over 2.5"}, "Marcus's_barrier_eV": {"HSE06": "over 2.5", "DD-r²SCAN": "over 2.5", "HISS": "over 2.5", "r²SCAN": "over 2.5"}, "emitted_light_eV": {"HSE06": 1.05, "DD-r²SCAN": 0.98, "HISS": 1.34, "r²SCAN": 0.69}, "its_width_at_0_K_eV": {"HSE06": 0.05, "DD-r²SCAN": 0.06, "HISS": 0.06, "r²SCAN": 0.05}, "absorbed_light_that_frees_the_carrier_eV": {"HSE06": 1.08, "DD-r²SCAN": 1.02, "HISS": 1.37, "r²SCAN": 0.73}, "doubts_on_the_cross_section": "In HSE06 the capture releases over three times its relaxation energy, where one vibration gives far too little, and other routes usually take over.", "direct_multiphonon_cross_section_at_300_K_cm²": {"HSE06": "under 1e-24", "DD-r²SCAN": "under 1e-24", "HISS": "under 1e-24", "r²SCAN": "under 1e-24"}, "in_HSE06": {"coupling_eV_per_u½Å": 0.0035, "coupling_taken_at": "N_Si–Se_Si(+1)", "Sommerfeld_factor_at_300_K": 1.0}}, "agreement_between_methods": {"the_level_lies": {"in the gap's upper half": "HSE06, DD-r²SCAN, HISS and r²SCAN"}, "the_lower_barrier_on_the_curves_is": {"the electron's": "HSE06, HISS and r²SCAN"}, "the_electron's_capture_is": {"inverted": "HSE06, DD-r²SCAN, HISS and r²SCAN"}, "the_hole's_capture_is": {"inverted": "HSE06, DD-r²SCAN, HISS and r²SCAN"}, "range_of_λ_among_the_hybrids_as_percent_of_its_mean": 15}, "atoms_in_HSE06": {"orbital_that_takes_the_carrier": "By Löwdin's projections at x = 0.5 and one k-point, which can make like atoms differ, it has 7% on Si5 (mostly p), 7% on Si4 (mostly p), 6% on Se1 (mostly s) and 5% on Si6 (mostly p), and 28% on the half of the atoms that is furthest from the defect.", "bonds_and_near_distances_that_change_most_Å_from_+1_to_0": ["Si12–Si5 2.358 → 2.345", "Si11–Si5 2.358 → 2.345", "Si9–Si6 2.358 → 2.345", "Si7–Si4 2.358 → 2.345", "Si8–Si6 2.358 → 2.345", "Si10–Si4 2.358 → 2.345"], "columns": "atom | place at x = 0, in Å from the defect's middle | move to x = 1, in Å | moments at x = 0 and 1, in μB", "nearest_atoms": ["N1 | 0.91 -0.91 -0.91 | -0.01 0.01 0.01 | 0.00 0.01", "Se1 | -0.91 0.91 0.91 | -0.01 0.01 0.01 | 0.00 0.04", "Si1 | 1.76 0.46 -1.76 | -0.01 0.01 0.01 | 0.00 0.02", "Si2 | 1.76 -1.76 0.46 | -0.01 0.01 0.01 | 0.00 0.02", "Si3 | -0.46 -1.76 -1.76 | -0.01 0.01 0.01 | 0.00 0.02", "Si4 | 0.49 2.30 2.30 | 0.03 0.00 0.00 | 0.00 0.05", "Si5 | -2.30 -0.49 2.30 | 0.00 -0.03 0.00 | 0.00 0.05", "Si6 | -2.30 2.30 -0.49 | 0.00 0.00 -0.03 | 0.00 0.05", "Si7 | 1.85 3.53 0.82 | 0.01 0.00 0.00 | 0.00 0.01", "Si8 | -3.53 0.82 -1.85 | 0.00 0.00 -0.01 | 0.00 0.01", "Si9 | -0.82 3.53 -1.85 | 0.00 0.00 -0.01 | 0.00 0.01", "Si10 | 1.85 0.82 3.53 | 0.01 0.00 0.00 | 0.00 0.01", "Si11 | -3.53 -1.86 0.82 | 0.00 -0.01 0.00 | 0.00 0.01", "Si12 | -0.82 -1.86 3.53 | 0.00 -0.01 0.00 | 0.00 0.01"]}, "curves_in_HSE06": {"columns": "x | Q in u½Å | the cell's energy in eV above its own minimum, of N_Si–Se_Si(+1) | of N_Si–Se_Si(0). Brackets mark a point that the curve leaves out, as one charge's electrons are changing their state there or before it, and a dash one that wasn't obtained.", "points": ["-11.72 | -5.86 | 2.591 | –", "-8.55 | -4.27 | 1.395 | –", "-5.58 | -2.78 | 0.598 | (0.738)", "-2.69 | -1.34 | 0.140 | 0.234", "0.00 | 0.00 | 0.000 | 0.017", "0.50 | 0.25 | 0.005 | 0.004", "1.00 | 0.50 | 0.019 | 0.000", "3.84 | 1.92 | 0.285 | 0.141", "6.85 | 3.42 | 0.901 | 0.603", "9.89 | 4.94 | 1.863 | 1.402", "13.08 | 6.53 | 3.222 | 2.601"]}, "host_crystal": {"primitive_cell_Å": ["0.0000 2.7221 -2.7221", "-2.7221 -2.7221 0.0000", "0.0000 2.7221 2.7221"], "supercell_matrix": [[-3, -6, -3], [-3, 0, 3], [-3, 0, -3]], "nearest_image_Å": 16.3, "means_over_directions_in_HSE06": {"optical_permittivity": 11.22, "static_permittivity": 11.2}, "masses_of_one_band_and_valley_in_HSE06": {"electron": {"density_of_states": 0.32, "harmonic_mean": 0.26}, "hole": {"density_of_states": 0.57, "harmonic_mean": 0.22}}}, "notes_on_the_results": {"notes_with_values_in_HSE06_unless_they_name_another_method": ["In HSE06, DD-r²SCAN, HISS and r²SCAN the carrier's orbital reaches across much of the cell, so its values may depend on the cell's size."]}, "run_times": ["HSE06 relaxation and search for lower electronic states in our DFT code, 3 runs (216 atoms): 44 to 62 s each on one H100.", "HSE06 in our DFT code: both charges' relaxations, the points of both curves, and the searches for lower electronic states (216 atoms): 512 s on one H100.", "HSE06 relaxation of the perfect supercell, and band edges in the primitive cell, in our DFT code (216 atoms): 28 s on one H200.", "HSE06 electron–phonon couplings with the band edges in our DFT code (216 atoms): 581 s on one H100.", "DD-r²SCAN in our DFT code: both charges' relaxations, the points of both curves, and the searches for lower electronic states (216 atoms): 726 s on one H100.", "DD-r²SCAN relaxation of the perfect supercell, and band edges in the primitive cell, in our DFT code (216 atoms): 21 s on one H200.", "HISS in our DFT code: both charges' relaxations, the points of both curves, and the searches for lower electronic states (216 atoms): 532 s on one H100.", "HISS relaxation of the perfect supercell, and band edges in the primitive cell, in our DFT code (216 atoms): 29 s on one H200.", "r²SCAN in our DFT code: both charges' relaxations, the points of both curves, and the searches for lower electronic states (216 atoms): 4,202 s on 32 vCPUs (AMD EPYC 9755).", "r²SCAN relaxation of the perfect supercell, and band edges in the primitive cell, in our DFT code (216 atoms): 48 s on 32 vCPUs (AMD EPYC)."]}